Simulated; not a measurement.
{"formula": "Fe3Si", "space_group": "Fm-3m", "property": "relaxed structure and ground state", "method": {"name": "OFR2", "program": "VASP 6.6.1", "in_general": "The crystal is relaxed with density functional theory in VASP, a plane-wave PAW code, using OFR2, a meta-GGA functional that takes the density's Laplacian in place of the orbitals' kinetic energy, with spin. DFT starts from a learned potential's guess (PET-MAD or PET-OMat) where that lies near the starting structure, and from the starting structure too where the guess goes far. A few collinear magnetic orders are tried wherever a moment survives, and the relaxation keeps the starting symmetry unless such an order lowers it. All this is at 0 K, for perfectly ordered crystals, without zero-point energy, spin–orbit coupling, a Hubbard U or long-range dispersion forces. VASP gives the energies, forces and stresses, and our own optimiser moves the atoms and the cell, with the stress corrected for the finite cutoff. In our tests 14 of 17 magnets with up to four atoms gave a result, for 4 to 38 core-hours each, and most larger ones hadn't after three hours on 16 CPUs. Its stress missed its energy's slope by enough to move the volumes of elemental H, Mn and Fe by 4 to 5%, and its forces on Zr were noisy by up to 0.08 eV/Å. Two elements that it doesn't take here converged in it to energies that seem too low by over 0.1 eV per atom, and a compound could do the same.", "caveats": ["In our tests this functional took one or more elements, which it isn't run on, to energies that seem too low by over 0.1 eV per atom. A compound could do the same."]}, "structure": {"cell": {"a": 5.541}, "sites": [["Fe", "4a", 0, 0, 0], ["Fe", "8c", 0.25, 0.25, 0.25], ["Si", "4b", 0.5, 0.5, 0.5]], "relaxed_in": "OFR2", "starting_structure": "a measured one from the Crystallography Open Database", "before_relaxation": {"space_group": "Fm-3m", "cell": {"a": 5.662}, "sites": [["Fe", "4a", 0, 0, 0], ["Fe", "8c", 0.25, 0.25, 0.25], ["Si", "4b", 0.5, 0.5, 0.5]]}}, "values": {"volume_Å3_per_atom": 10.63, "density_g_per_cm3": 7.64, "formation_energy_eV_per_atom": -0.289, "band_gap_eV": 0.0, "magnetic_order": "ferromagnetic", "net_spin_moment_μB_per_formula_unit": 4.96, "largest_atomic_spin_moment_μB": 2.53}, "measured": ["Measured at an unlisted temperature: a = 5.662 Å (Buschow et al., Journal of Magnetism and Magnetic Materials, 1983; COD 9015475). The relaxed volume is 6.3% smaller."], "notes_on_the_results": {"notes": ["Relaxed Fe₃Si: space group Fm-3m, 4 atoms in the primitive cell, 10.63 Å³ per atom, 7.64 g/cm³", "Neighbours: Fe1 has 8 Fe at 2.40 Å and 6 Si at 2.77 Å. Fe2 has 4 Si at 2.40 Å and 10 Fe (4 at 2.40 and 6 at 2.77 Å). Si has 14 Fe (8 at 2.40 and 6 at 2.77 Å). The shortest Si–Si distance is 3.92 Å.", "Formation energy: −0.289 eV per atom, from ferromagnetic bcc Fe (space group Im-3m) and Si (space group Fd-3m).", "Magnetism: ferromagnetic, with a net moment of 4.96 μB per formula unit (μ₀M = 1.360 T). The moments within atomic spheres, whose radii are about 0.4 of each atom's shortest bond and so grow with it, are Fe1 2.53, Fe2 1.33, Si −0.05 μB.", "This is the lowest state found from 14 collinear starts. On the structure relaxed from parallel spins, rougher runs with fewer k-points give the states these energies in meV per Fe, by the share of pairs that are opposed: parallel, 0; 1/4 of Fe1–Fe2 at 2.40 Å, half of Fe2–Fe2 at 2.77 Å and half of Fe1–Fe1 at 3.92 Å, +46; 1/4 of Fe1–Fe2 at 2.40 Å, 1/3 of Fe2–Fe2 at 2.77 Å and half of Fe1–Fe1 at 3.92 Å, +64. With each relaxed and with the full k-points, the best other state lies 43 meV per Fe higher. The list leaves out further states, from +135 up.", "Band gap (OFR2): none, so it is a metal. The density of states at the Fermi level, averaged over about 0.1 eV, is 0.67 per eV per atom. Its spin polarisation is 10%, in favour of the minority spin."]}, "run_times": {"this_calculation": ["VASP, OFR2 single point, 14 runs (light settings): from 31 s (4 atoms, 8×8×8 k-mesh) to 19 min (4 atoms, 8×8×8 k-mesh, spin-polarised) on 4 vCPUs, summing to 66 min.", "VASP, OFR2 single point, 3 runs (spin-polarised): from 7.7 min (8 atoms, 500 k-points) to 27 min (16 atoms, 280 k-points) on 16 vCPUs (AMD EPYC), summing to 42 min.", "The learned potential PET-OMat, finite-difference Hessian to precondition DFT's relaxation, 6 runs: from 8 s (8 atoms) to 12 s (16 atoms) on 4 vCPUs (AMD EPYC), summing to 61 s.", "VASP, OFR2 relaxation (4 atoms, 432 k-points, spin-polarised, 3 steps): 5.2 min on 4 vCPUs (AMD EPYC).", "VASP, OFR2 relaxation, 4 runs (spin-polarised): from 5.1 min (4 atoms, 14×14×14 k-mesh, 3 steps) to 38 min (16 atoms, 120 k-points, 5 steps) on 16 vCPUs, summing to 77 min.", "VASP, OFR2 relaxation (16 atoms, 280 k-points, spin-polarised, 3 steps): 26 min on 32 vCPUs (Intel Xeon).", "VASP, OFR2 single point with band energies (4 atoms, 14×14×14 k-mesh, bands at 108 k-points, spin-polarised): 2.8 min on 16 vCPUs (AMD EPYC).", "Together these used 51 vCPU-hours."]}}